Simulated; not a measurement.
{"formula": "NaLi8NSe3", "space_group": "Pm-3m", "property": "Bader charges", "method": {"name": "r²SCAN, with Bader's analysis of the density", "program": "our DFT code", "known_error": "In our tests on over 100 crystals, our DFT code's and VASP's mean charges of an element differed by 0.01 e in the median, and by about 0.3 e at most, in perchlorates, where our DFT code's match a calculation with all the electrons."}, "notes": ["A Bader charge is not an oxidation state: in a salt it's usually smaller, and in an alloy it also counts how the atoms share the space.", "Our own script averages the atoms' charges, and gives any maximum of the density on a bond between two like atoms of a non-metal or metalloid to those atoms.", "The remaining notes are on the crystal's structure and ground state.", "The gap in r²SCAN is typically 20 to 30% too narrow, by our tests."], "values": {"mean_charges_e": {"Na": 0.81, "Li": 0.87, "N": -2.51, "Se": -1.75}, "mean_basin_volumes_Å3": {"Na": 8.2, "Li": 3.6, "N": 31.1, "Se": 42.1}}, "structure": {"cell": {"a": 5.796}, "sites": [["Na", "1a", 0, 0, 0], ["Li", "8g", 0.2898, 0.2898, 0.2898], ["N", "1b", 0.5, 0.5, 0.5], ["Se", "3d", 0.5, 0, 0]], "relaxed_in": "r²SCAN", "starting_structure": "a calculated one, made by putting other elements into a structure from the Materials Project or the Crystallography Open Database and relaxing it with the learned potential PET-OMat"}, "ground_state": {"method": "r²SCAN", "program": "our DFT code", "energy_above_hull_meV_per_atom": 16, "magnetic_order": "none"}, "run_times": {"this_property": ["Our DFT code, r²SCAN single point with Bader charges (13 atoms, 256 k-points): 6 s on 4 vCPUs (AMD EPYC)."]}}